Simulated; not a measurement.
{"formula": "Ba3SnGe2O8", "space_group": "P-3m1", "property": "phonon spectrum", "method": {"name": "harmonic phonons by finite displacements in r²SCAN", "program": "Our DFT code for the forces and phonopy 4.13 for the interpolation, with our own scripts for the force constants and sums", "known_error": "In our tests of r²SCAN, 11 of 136 crystals with a measured structure had an imaginary mode, and in 7 crystals whose lowest mode was at 20i to 73i cm⁻¹, VASP's lay within 9 cm⁻¹ of it."}, "notes": ["The force constants are from frozen waves at 4 distinct wavevectors, on a superlattice that is at least 11 Å across.", "The LO–TO splitting is from Born charges and ε∞ found by perturbation theory in our DFT code with r²SCAN.", "The optical frequencies at Γ are without the shift of the longitudinal modes.", "The zone's boundary is listed only where a wave doubles the cell.", "The dispersion's lines are in the reciprocal axes of the conventional cell, and run from Γ up to the wave that doubles the primitive cell. A point with * is interpolated, which is least sure for the lowest branches, and can make a real mode imaginary. At ζ = 0 the longitudinal modes have their shift for that direction.", "A negative frequency is an imaginary one.", "The values leave out spin–orbit coupling.", "The remaining notes are on the crystal's structure and ground state.", "The gap in r²SCAN is typically 20 to 30% too narrow, by our tests.", "With spin–orbit coupling a gap in r²SCAN is usually too narrow, so it needn't be nearer the real one than the gap without."], "caution": "Some of these results are doubtful; see the notes after them.", "values": {"has_imaginary_modes": true, "most_imaginary_frequency_cm-1": -106, "most_imaginary_at": "Γ", "highest_frequency_cm-1": 867, "optical_frequencies_at_gamma_cm-1": [-106, -106, -31, 37, 55, 61, 61, 62, 62, 85, 85, 87, 87, 98, 130, 130, 134, 134, 135, 172, 201, 257, 257, 264, 264, 307, 307, 330, 335, 335, 391, 612, 612, 663, 663, 697, 744, 787, 804], "highest_longitudinal_frequency_at_gamma_cm-1": 867, "frequencies_at_zone_boundary_cm-1": {"L": [-101, -43, -31, 43, 45, 58, 64, 74, 76, 83, 88, 89, 103, 110, 112, 119, 130, 136, 137, 140, 144, 146, 155, 174, 236, 255, 269, 298, 317, 322, 326, 338, 365, 382, 613, 634, 663, 696, 713, 744, 801, 806], "M": [-77, -70, -20, 24, 26, 49, 64, 65, 67, 73, 86, 87, 91, 98, 100, 110, 113, 132, 134, 136, 139, 159, 170, 171, 247, 248, 256, 297, 310, 343, 350, 351, 354, 371, 612, 629, 663, 711, 718, 751, 790, 796], "A": [-68, -68, -33, -14, -14, 39, 56, 56, 65, 65, 84, 86, 86, 88, 90, 90, 99, 99, 115, 136, 136, 138, 211, 222, 255, 255, 264, 264, 313, 313, 331, 331, 363, 393, 612, 612, 663, 663, 722, 741, 789, 867]}, "dispersion_cm-1": {"(ζ, 0, 0)": {"ζ = 0": [-106, -86, -31, 0, 0, 0, 37, 55, 61, 62, 62, 63, 85, 85, 87, 98, 118, 130, 134, 134, 135, 172, 198, 201, 257, 258, 264, 264, 307, 330, 335, 335, 339, 391, 612, 663, 663, 697, 721, 744, 787, 804], "ζ = 1/4*": [-95, -54, -17, 30, 35, 43, 55, 55, 66, 71, 76, 77, 89, 90, 96, 104, 111, 116, 118, 137, 142, 167, 172, 194, 253, 256, 259, 280, 308, 336, 340, 342, 352, 382, 612, 642, 664, 706, 719, 750, 788, 801], "ζ = 1/2": [-77, -70, -20, 24, 26, 49, 64, 65, 67, 73, 86, 87, 91, 98, 100, 110, 113, 132, 134, 136, 139, 159, 170, 171, 247, 248, 256, 297, 310, 343, 350, 351, 354, 371, 612, 629, 663, 711, 718, 751, 790, 796]}, "(ζ, ζ, 0)": {"ζ = 0": [-106, -86, -31, 0, 0, 0, 37, 55, 61, 62, 62, 63, 85, 85, 87, 98, 118, 130, 134, 134, 135, 172, 198, 201, 257, 258, 264, 264, 307, 330, 335, 335, 339, 391, 612, 663, 663, 697, 721, 744, 787, 804], "ζ = 1/3*": [-74, -66, -66, 37, 37, 38, 62, 62, 69, 86, 86, 92, 98, 108, 108, 119, 119, 127, 130, 134, 134, 147, 176, 176, 241, 256, 256, 295, 309, 348, 348, 358, 358, 359, 632, 632, 632, 718, 718, 748, 793, 793], "ζ = 1/2": [-77, -70, -20, 24, 26, 49, 64, 65, 67, 73, 86, 87, 91, 98, 100, 110, 113, 132, 134, 136, 139, 159, 170, 171, 247, 248, 256, 297, 310, 343, 350, 351, 354, 371, 612, 629, 663, 711, 718, 751, 790, 796]}, "(0, 0, ζ)": {"ζ = 0": [-106, -106, -31, 0, 0, 0, 37, 61, 61, 62, 62, 81, 85, 85, 87, 87, 98, 130, 130, 134, 134, 143, 201, 251, 257, 257, 264, 264, 307, 307, 335, 335, 377, 391, 612, 612, 663, 663, 721, 744, 787, 867], "ζ = 1/4*": [-90, -90, -32, 27, 27, 38, 38, 38, 52, 78, 78, 82, 82, 87, 87, 87, 110, 114, 114, 136, 136, 138, 202, 240, 257, 257, 263, 263, 310, 310, 333, 333, 370, 393, 612, 612, 663, 663, 722, 743, 788, 867], "ζ = 1/2": [-68, -68, -33, -14, -14, 39, 56, 56, 65, 65, 84, 86, 86, 88, 90, 90, 99, 99, 115, 136, 136, 138, 211, 222, 255, 255, 264, 264, 313, 313, 331, 331, 363, 393, 612, 612, 663, 663, 722, 741, 789, 867]}}, "density_of_states": {"bin_width_cm-1": 50, "percent_of_modes": [5, 20, 18, 6, 2, 8, 9, 5, 0, 0, 0, 0, 5, 3, 6, 3, 2, 0], "percent_imaginary": 7.5}, "mean_frequency_cm-1": null, "zero_point_energy_meV_per_atom": null, "vibrational_entropy_J_per_K_mol_atoms": null, "isochoric_heat_capacity_J_per_K_mol_atoms": null}, "structure": {"cell": {"a": 5.957, "c": 7.64}, "sites": [["Ba", "1a", 0, 0, 0], ["Ba", "2d", "1/3", "2/3", 0.3379], ["Sn", "1b", 0, 0, 0.5], ["Ge", "2d", "1/3", "2/3", 0.7967], ["O", "2d", "1/3", "2/3", 0.0225], ["O", "6i", 0.1753, 0.8247, 0.7051]], "relaxed_in": "r²SCAN", "starting_structure": "a calculated one from the Alexandria database"}, "ground_state": {"method": "r²SCAN", "program": "our DFT code", "energy_above_hull_meV_per_atom": 122, "magnetic_order": "none"}, "notes_on_the_results": {"notes": ["There are imaginary modes at 4 of the 4 wavevectors that were calculated. The lowest calculated mode is 106i cm⁻¹ at Γ. It has 90% of its kinetic energy on O. O moves furthest. So the crystal would distort at 0 K, unless zero-point motion prevents it. Heat can make such a structure stable, which harmonic phonons can't show.", "The sums over the modes don't count as values, since they need every mode to be real. With every imaginary mode, which is 7.5% of all, taken as a real one of the same size, the sums over the zone give a mean frequency of 264 cm⁻¹, a zero-point energy of 49.0 meV per atom, and at 298 K an entropy of 32.1 and a heat capacity of 20.8 J/(K·mol of atoms). The lowest gap in the spectrum runs from 298 to 306 cm⁻¹."]}, "run_times": {"this_property": ["Our DFT code, r²SCAN single point (14 atoms, 144 k-points): 9 s on 4 vCPUs (AMD EPYC).", "Our DFT code, r²SCAN single point, 48 runs: from 7 s (14 atoms, 144 k-points) to 44 s (28 atoms, 72 k-points) on 16 vCPUs, summing to 19 min.", "Our DFT code, r²SCAN DFPT permittivity and Born charges with their ground state (14 atoms, 36 k-points, further k-points of its own for the field's response): 14 s on 16 vCPUs (Intel Xeon).", "phonopy, phonon spectrum and thermal properties from given force constants (14 atoms): 7 s on 4 vCPUs (Intel Xeon).", "phonopy, phonon density of states from given force constants (14 atoms): 3 s on 4 vCPUs (Intel Xeon).", "phonopy, phonon dispersion from given force constants (14 atoms): 1 s on 4 vCPUs (Intel Xeon).", "Together these used 5.2 vCPU-hours."]}}